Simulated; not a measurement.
{"formula": "LiPaPN", "space_group": "P4/nmm", "property": "band gap", "method": {"name": "HSE06, without phonons or spin–orbit coupling, but for the values that name the coupling", "program": "dft", "known_error": "In our three tests on gaps that end in an empty f level, HSE06 without spin–orbit coupling lay 0 to 1.1 eV above the measured optical gap."}, "notes": ["The change that spin–orbit coupling makes to the gap is from HSE06 made self-consistent with it.", "The remaining notes are on the crystal's structure and ground state.", "Few compounds of Pa have been made, so a missing competing phase is likelier than usual.", "The ground state's two gaps alone don't show whether spin–orbit coupling has inverted the bands."], "caution": "Some of these results are doubtful; see the notes after them.", "values": {"band_gap_eV": 0.53, "gap_type": "indirect", "valence_top_at": "Γ", "conduction_bottom_at": "Z", "least_direct_gap_eV": 0.58, "least_direct_gap_at": "Γ", "band_gap_with_spin_orbit_eV": 0.4, "least_direct_gap_with_spin_orbit_eV": 0.47}, "structure": {"origin_choice": 2, "cell": {"a": 3.821, "c": 8.618}, "sites": [["Li", "2a", 0.75, 0.25, 0], ["Pa", "2c", 0.25, 0.25, 0.3572], ["P", "2c", 0.25, 0.25, 0.811], ["N", "2b", 0.75, 0.25, 0.5]], "relaxed_in": "r²SCAN", "starting_structure": "a calculated one from the Alexandria database"}, "ground_state": {"method": "r²SCAN", "program": "dft", "energy_above_hull_meV_per_atom": 0, "band_gap_eV": 0.29, "band_gap_with_spin_orbit_eV": 0.21, "magnetic_order": "none"}, "notes_on_the_results": {"notes": ["In so narrow a gap the coupling may have inverted the bands, which this calculation doesn't check."]}, "run_times": {"this_property": ["HSE06 single point with band energies, 2 runs (8 atoms, 128 k-points): 38 s (bands at 2 k-points) and 56 s (bands at 3 k-points) on 16 vCPUs (Intel Xeon).", "HSE06 single point (8 atoms, 128 k-points): 31 s on 16 vCPUs (AMD EPYC).", "HSE06+SOC single point (8 atoms, 128 k-points): 1.7 min on 16 vCPUs (AMD EPYC).", "HSE06+SOC single point with band energies (8 atoms, 128 k-points, bands at 3 k-points): 2.9 min on 16 vCPUs (AMD EPYC).", "Together these used 1.8 vCPU-hours."]}}